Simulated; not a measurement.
{"formula": "BaTe4O9", "space_group": "C2/c", "property": "the electronic and static permittivities, Born charges and optical vibrations at Γ", "method": {"name": "the dielectric response, starting from the crystal as relaxed in PBE+D3", "program": "our DFT code", "run_in": "PBE+D3", "as_run": ["Our DFT code calculated the response to a field and the vibrations at Γ by perturbation theory in PBE+D3, for the relaxed crystal."], "by_quantity": ["birefringence: PBE+D3, of the electrons alone, at long wavelengths; in size", "refractive index: PBE+D3, of the electrons alone, at long wavelengths"], "in_general": "Perturbation theory gives the electronic permittivity and, except in most magnets, the Born charges. Where it can't take the ground state's functional, another stands in. Harmonic vibrations give the ions' part. Against measurements, r²SCAN's electronic permittivity was typically 5% off (HSE06's 2%), at worst 31% high or 66% low, and the top frequency 3%. Across 120 crystals, r²SCAN's static permittivity was typically 4% off below 20, and 21% above. Our DFT code gives the electrons' response and force constants. A repeat uses VASP. Our own scripts take slopes where runs give only forces or Berry phases, impose symmetry and sum rules, find the modes, and apply Gonze and Lee's formulas."}, "notes": ["Our DFT code calculated the response to a field and the vibrations at Γ by perturbation theory in PBE+D3, for the relaxed crystal."], "caution": "Some of these results are doubtful; see the notes after them.", "values": {"electronic_permittivity": 4.59, "static_permittivity": 19.4, "refractive_index": 2.141, "birefringence": 0.193, "lowest_optical_vibration_at_Γ_in_cm⁻¹": 19, "highest_vibration_at_Γ_without_the_longitudinal_shift_in_cm⁻¹": 751, "highest_vibration_at_Γ_with_the_longitudinal_shift_in_cm⁻¹": 752}, "structure": {"cell": {"a": 19.705, "b": 4.474, "c": 23.131, "beta": 111.95}, "sites": [["Ba", "8f", 0.2093, 0.2025, 0.1593], ["Te", "8f", 0.0376, 0.3304, 0.654], ["Te", "8f", 0.0843, 0.3551, 0.5109], ["Te", "8f", 0.1121, 0.1631, 0.2836], ["Te", "8f", 0.1966, 0.0066, 0.4513], ["O", "8f", 0.0061, 0.4925, 0.0566], ["O", "8f", 0.055, 0.261, 0.1832], ["O", "8f", 0.087, 0.2368, 0.7485], ["O", "8f", 0.1133, 0.2661, 0.4341], ["O", "8f", 0.1254, 0.2786, 0.6418], ["O", "8f", 0.1346, 0.2859, 0.0315], ["O", "8f", 0.1673, 0.0931, 0.8618], ["O", "8f", 0.2019, 0.2228, 0.2753], ["O", "8f", 0.2366, 0.1871, 0.5523]], "relaxed_in": "PBE+D3", "starting_structure": "a measured one from the Crystallography Open Database"}, "notes_on_the_results": {"notes": ["Electronic permittivity ε∞, with the ions held: 4.34 along b, and from 4.29 to 5.13 in the plane of a and c, with a mean of 4.59. Well below the gap and above the vibrations, the mean gives a refractive index of 2.141, and the birefringence is 0.193.", "Born charges in e, as means over directions, with their range over an element's sites: Ba +2.85, Te +4.16 to +4.32, O −2.63 to −1.77.", "Static permittivity, with the ions free and the cell held: 11.4 along b, and from 14.8 to 31.9 in the plane of a and c, with a mean of 19.4. Of the 14.8 that the ions add to the mean, 2.42 comes from the vibration at 246 cm⁻¹ (kinetic energy 82% O and 18% Te). The lowest vibration that adds 0.1 or more is at 35 cm⁻¹ (77% Te and 20% O), and adds 0.15. The polar vibrations' mean frequency, weighted by what each adds and taken over inverse squares, is 107 cm⁻¹.", "Optical vibrations at Γ, without the longitudinal shift, run from 19 to 751 cm⁻¹, and number 165. The lowest one's kinetic energy is 73% Te and 19% O, and the highest one's 90% O and 10% Te. With the field that a long polar wave brings, the highest frequency in any direction is 752 cm⁻¹.", "The lowest frequency is too near zero to tell whether the crystal would distort, since for such a vibration a real one under 20 cm⁻¹ can't be told from an imaginary one."], "on_the_method": {"caveats": ["The lowest frequency is too near zero to tell whether the crystal would distort, since for such a vibration a real one under 20 cm⁻¹ can't be told from an imaginary one."]}}, "run_times": {"this_calculation": ["Our DFT code, PBE+D3 DFPT Γ-point phonons, permittivity and Born charges with their ground state (56 atoms, 12 k-points, 80-point k-mesh for the field's response in a reduced basis): 4.0 h on 16 vCPUs (Intel Xeon)."]}}